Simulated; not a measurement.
{"formula": "Sr2Pd4AuGe3", "space_group": "P-4m2", "property": "relaxed structure and formation energy", "method": {"name": "r²SCAN", "program": "dft", "known_error": "On alloys and other crystals with few anions or none in our tests, it missed measured formation enthalpies by 0.05 eV per atom and volumes by 1.5% on average. Its competing phases and elements may have used any of our builds. Put on one zero, their energies agreed within 0.13 meV per atom in nine of ten, but about one magnetic run in fifty ended in another state."}, "notes": ["A learned potential took the relaxation's first steps, and DFT finished it. No distortion of lower symmetry was looked for, except any that an order of spins or orbitals brings, so the crystal may be unstable against one.", "The values with spin–orbit coupling rest on a further run, with no atom moved. All the others leave it out.", "The hull is built from a list of measured and predicted phases of these elements, in the same method. Most of those were relaxed by a learned potential and then loosely by DFT, which in a few left the potential's cell as it was.", "In our tests the cohesive energies of 22 transition metals missed by 0.4 eV per atom on average, and a compound carries its elements' errors in proportion.", "The states at the Fermi level are averaged over about 0.1 eV.", "A label such as Pd1 counts that element's sites, in the structure's order.", "The formation energy is relative to fcc Sr (ferromagnetic in r²SCAN, unlike the real metal; the moments lower that metal by about 8 meV per Sr atom), fcc Pd (ferromagnetic in r²SCAN, unlike the real metal; the moments lower that metal by about 10 meV per Pd atom), fcc Au and diamond Ge.", "Our list of phases has no other structure of this formula, so none was compared."], "values": {"formation_energy_eV_per_atom": -0.668, "energy_above_hull_meV_per_atom": 51, "cohesive_energy_eV_per_atom": 4.17, "band_gap_eV": 0.0, "states_at_fermi_level_per_eV_per_atom": 0.45, "unenhanced_sommerfeld_coefficient_mJ_per_K2_per_mol_of_atoms": 1.06, "density_g_per_cm3": 8.36, "volume_Å3_per_atom": 20.17, "magnetic_order": "none", "formation_energy_with_spin_orbit_eV_per_atom": -0.666, "band_gap_with_spin_orbit_eV": 0.0, "states_at_fermi_level_with_spin_orbit_per_eV_per_atom": 0.45, "dimensions_of_bonding": 3, "is_polar": false, "nearest_neighbours_Å": {"Pd–Ge": 2.45, "Pd–Au": 2.67, "Sr–Pd": 3.29}, "neighbours": {"Sr": "8 Pd (4 at 3.29 and 4 at 3.44 Å), 2 Au at 3.36 Å and 6 Ge (2 at 3.36 and 4 at 3.43 Å) [1 more Ge at 3.85 Å]", "Pd1 and Pd2": "4 Ge at 2.52 Å, 4 Pd at 3.12 Å and 4 Sr at 3.44 Å", "Pd3": "3 Ge (1 at 2.45 and 2 at 2.67 Å), 2 Au at 2.67 Å and 4 Sr at 3.29 Å", "Au": "4 Pd at 2.67 Å, 4 Ge at 3.12 Å and 4 Sr at 3.36 Å [distorted cuboctahedron]", "Ge1": "4 Pd at 2.67 Å, 4 Au at 3.12 Å and 4 Sr at 3.36 Å [distorted cuboctahedron]", "Ge2": "5 Pd (1 at 2.45 and 4 at 2.52 Å) and 4 Sr at 3.43 Å [1 more Sr at 3.85 Å]"}, "shortest_distances_of_other_pairs_Å": {"Ge–Ge": 3.96}, "lowest_mixture_of_other_formulas": [{"formula": "SrPd2Ge2", "space_group": "I4/mmm", "share_of_atoms": 0.5, "formation_energy_eV_per_atom": -0.731, "structure_is_from": "the Materials Project"}, {"formula": "SrPd5Ge3", "space_group": "Pnma", "share_of_atoms": 0.225, "formation_energy_eV_per_atom": -0.655, "structure_is_by_analogy": true}, {"formula": "SrAu2", "space_group": "Imma", "share_of_atoms": 0.15, "formation_energy_eV_per_atom": -0.793, "structure_is_from": "the Materials Project"}, {"formula": "SrPd3Ge", "space_group": "I4_1md", "share_of_atoms": 0.125, "formation_energy_eV_per_atom": -0.696, "structure_is_by_analogy": true}], "energy_above_that_mixture_meV_per_atom": 51}, "structure": {"cell": {"a": 4.418, "c": 10.331}, "sites": [["Sr", "2g", 0, 0.5, 0.2548], ["Pd", "1a", 0, 0, 0], ["Pd", "1b", 0.5, 0.5, 0], ["Pd", "2g", 0, 0.5, 0.6457], ["Au", "1c", 0.5, 0.5, 0.5], ["Ge", "1d", 0, 0, 0.5], ["Ge", "2g", 0, 0.5, 0.8825]], "relaxed_in": "r²SCAN", "before_relaxation": {"source": "a calculated one from the Alexandria database", "space_group": "P-4m2", "cell": {"a": 4.476, "c": 10.357}, "sites": [["Sr", "2g", 0, 0.5, 0.2542], ["Pd", "1a", 0, 0, 0], ["Pd", "1b", 0.5, 0.5, 0], ["Pd", "2g", 0, 0.5, 0.6468], ["Au", "1c", 0.5, 0.5, 0.5], ["Ge", "1d", 0, 0, 0.5], ["Ge", "2g", 0, 0.5, 0.8846]]}}, "notes_on_the_results": {"notes": ["No lower state came from starting with parallel or opposed spins."]}, "run_times": {"relaxation_and_ground_state": ["The learned potential PET-MAD, first guess at the structure, which DFT may not use (10 atoms): 12 s on 4 vCPUs (AMD EPYC).", "r²SCAN single point, 11 runs (10 atoms): from 14 s (192 k-points, light settings) to 32 s (192 k-points, spin-polarised, light settings) on 4 vCPUs, summing to 4.1 min.", "r²SCAN single point, 2 runs (20 atoms, spin-polarised, light settings): 20 s (98 k-points) and 31 s (96 k-points) on 16 vCPUs (AMD EPYC).", "r²SCAN relaxation (10 atoms, 196 k-points, 6 steps): 13 s on 16 vCPUs (AMD EPYC).", "r²SCAN single point with band energies (10 atoms, 256 k-points, bands at 115 k-points): 17 s on 16 vCPUs (AMD EPYC).", "r²SCAN single point with density of states (10 atoms, 147 k-points, 1,176-point k-mesh for the density of states): 11 s on 16 vCPUs (AMD EPYC).", "r²SCAN+SOC single point with density of states (10 atoms, 147 k-points, 1,176-point k-mesh for the density of states): 51 s on 16 vCPUs (AMD EPYC).", "Together these used 55 vCPU-minutes."]}}